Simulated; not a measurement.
{"title": "Selective deposition: a molecule's loss from a full layer of aniline on hydroxylated hexagonal La₂O₃(0001), with 10.0 OH per nm², by heat", "notation": "A star marks what is bound to the surface. Where an atom or a bond is called the face's, it may be the layer's.", "scope": "Only a few sorts of loss were searched, and “the by-product” is whatever leaves the layer. The molecule's going back as it came isn't among them. A step that takes a proton of the face's was tried only for a molecule with one nearby. No other isomer of what leaves was searched.", "series": [{"series": "Selective deposition: a molecule's loss from a layer of aniline on each surface, by heat", "what_changes": "the surface"}, {"series": "Selective deposition: a molecule's loss from a layer of each inhibitor on hydroxylated hexagonal La₂O₃(0001), with 10.0 OH per nm², by heat", "what_changes": "the inhibitor"}], "method": {"slab": "The slab was cut from the bulk crystal, with 2 layers of five planes, of which the lowest is held. Water was split on it, at places that were sought with the learned potential PET-MAD and ranked in r²SCAN+rVV10. Its top layer is an oxyhydroxide, with one OH in twelve buried. Its back is bare and relaxed. It carries a layer of C₆H₆N from aniline, held by N–La bonds, in place of some of the face's OH (aniline + OH* → C₆H₆N* + H₂O), with 4 in the cell, or 3.3 per nm². Learned potentials proposed that packing, and it's full by our own criterion. For each sort of loss up to three molecules were tried, from the half that the potential finds better held (or the nearest pairs, for a disulfide), and the easiest is given. A weaker one may go sooner, and the last ones later. For this record DFT relaxed all but the 45 held atoms of the slab's 152 (La₃₆C₂₄H₃₂N₄O₅₆), in a periodic cell of 11.79 by 11.79 Å at 120° (1.20 nm²) that is 32.5 Å high.", "dft": "Plane-wave PAW DFT in our DFT code, with a cutoff of 540 eV (around which the plane waves fade out), the Γ point alone, Gaussian smearing of 0.01 eV and a dipole correction. Each gas is one molecule in a box, at the same cutoff. Structures were converged on r²SCAN+rVV10's own forces, to 0.03 eV/Å unless a doubt says otherwise, by our optimiser, in which a learned potential only chooses the next point. Each energy is then a single point with a search for lower electronic states, magnetic ones included. The values in HSE06-D3(BJ), optB88-vdW, rev-vdW-DF2 and ωB97M-V are such single points on r²SCAN+rVV10's structures, and not those methods' own minima or saddles. VASP 6.6.1 repeated r²SCAN+rVV10's single points, with its own PAW datasets and a cutoff of 600 eV.", "search_for_reactions": "The sorts of reaction were chosen by rule, from the molecule's groups and the face's sites. Each was searched with the potential PET-MAD (PET-MAD-S 1.6, learned from r²SCAN without spin), with D3(BJ) added, from many conformers at a few sites of each kind, by climbing from half-made bonds and by driving them. DFT followed the likeliest paths of the likeliest sorts, going by their tops and by how firmly their products are held. A product is its own path's, and a lower one may lie at another site. A saddle has a negative curvature in DFT, and was followed down on both sides. No barrier was searched for between the layer and a path's own start. A lower path, or another reaction altogether, may exist.", "warnings": "The optimiser's points go through the program's interface for dynamics, which can warn of a trajectory's energy whenever the search jumps to an unrelated structure. A real change of electronic state at a given structure shows against its single point, and is then listed as a doubt.", "states": "All of these are r²SCAN+rVV10's, unless a key names another method. An atom's number is its place in the cell, and a bonded neighbour is any atom within about 1.3 times the sum of the covalent radii, which at a saddle can be a mere contact. Energies count from the surface before the step, with any arriving gas far away. An imaginary wavenumber is from DFT's curvature along a direction that the optimiser's model gave, so its size is a lower limit. A slab's gap and edges are those of the whole thin slab at its k-points, surface states and underside included, so they aren't the material's own. Where a molecule has no bound empty level, its LUMO is a state of its box. The dipole is the whole cell's, and is positive where its positive end is on top. Lists of vibrations hold the other atoms still, and so can give a smaller imaginary one. Positions are those of the molecule and the atoms that hold it, with the vacuum along +z."}, "known_errors": ["This method's transition states missed our check against measurements: r²SCAN+rVV10 put 18 of 19, mostly of small molecules on silicon and metals, lower against the gas than experiments do, and was off by 0.38 eV on average (76% of their mean size, or 3.7 decades in a rate at 250 °C), and rev-vdW-DF2 by 0.30 eV (59%). A second check judged r²SCAN+rVV10's mean errors by pass marks that we fixed beforehand. Its measurements are mostly of small molecules, and its desorptions mostly of weakly bound ones, near 200 K. The 55 free-energy barriers to desorption from metals were 22% off, mostly too high, which passes, but is no better than guessing one value for all (rev-vdW-DF2 was 30% off, mostly too low, and misses). Without Au and Ag r²SCAN+rVV10's error is 32%, which would miss. The 31 on bare oxides and graphite were 18% off, which passes (rev-vdW-DF2 was 29% off, and misses). The 20 prefactors of desorption were 1.5 decades off, mostly too high, which only just passes, but is no better than guessing one value for all. The 16 free-energy barriers to a first reaction on metals were 26% off, mostly too low, which misses (rev-vdW-DF2 was 26% off, mostly too low, and misses). The 14 free-energy barriers to a layer's decomposition on metals were 51% off, mostly too high, which misses, and is no better than guessing one value for all (rev-vdW-DF2 was 50% off, and misses). The worst was four times too high, in a perfect layer that left its fragments no free site, and 3 more layers gave no value. The 10 chances that a precursor reacts at a collision were 4.2 decades off, too high in 8, which misses, and is no better than guessing one value for all (rev-vdW-DF2 was 4.0 decades off, too high in 8, and misses). About half of those references are our estimates from the dose that saturates a face, whereas the calculation is for its best site. The 12 chances that H₂ or CH₄ reacts at a collision with a metal were 1.6 decades off, too high in 12, which passes (rev-vdW-DF2 was 1.0 decades off, too high in 10, and passes). The 43 full layers' densities were 27% off, which misses. On metals the outcome was right for 42 of 43 molecules that react on heating, and 18 of 27 that leave whole, which misses. Another 5 of its slowest cases hadn't ended. No rate was checked for a precursor of Mo, Ru or Hf, on a native oxide, or for any precursor on a layer.", "Outside the rates, energies are electronic ones, extrapolated to no smearing, with no zero-point, thermal or entropy terms and no spin–orbit coupling. They hold for this slab and coverage, and the slab's size wasn't varied for this case.", "The layer is one small, perfect patch, and its neighbours' rearranging adds noise to every energy. A molecule beside a gap, a step or an earlier loss may go much sooner. One that has made further bonds to the face or to its neighbours, which this layer leaves out, may go much later.", "These are calculated steps on ideal slabs, and no forecast of whether or where a film grows, even where the methods agree. A rule that we built on such steps called 22 of 50 published cases of selective deposition rightly (44%), where always saying “no selectivity” gets 25.", "The La₂O₃ slab isn't in its lowest form. The values here count from the slab as it was prepared, unless they say otherwise. We didn't test whether a state has taken a lower form."], "doubts": ["The ending has many forms. This is the lowest that a search found in this cell, and an adsorbate may bring about a lower one.", "Some of these results are doubtful; see the notes after them."], "reactions": [{"sort": "leaving with a proton of the face's", "equation": "C₆H₆N* + H* → aniline", "reacting_bonds": {"where_the_path's_search_began": "with the proton of an OH bonded to three La, for the second molecule that was tried", "bonds_to_form": ["H100–N101"], "bonds_to_break": ["O87–H100"], "bonds_free_to_break_or_stay": ["N101–La76", "N101–La79", "C103–La75"]}, "outcome": "One saddle was found on the path.", "doubts": ["Some of these results are doubtful; see the notes after them."], "values": [{"quantity": "energy of the highest saddle, from the surface before it", "eV": {"r²SCAN+rVV10": 0.76, "HSE06-D3(BJ)": 0.87, "optB88-vdW": 0.71, "rev-vdW-DF2": 0.69, "ωB97M-V": 0.91, "r²SCAN+rVV10 in VASP": 0.76}, "agreement": "The slab's 5 methods with dispersion agree on the sign, and span 0.22 eV, or 29% of r²SCAN+rVV10's value."}, {"quantity": "reaction energy with all the products on the surface, from the surface before it", "eV": {"r²SCAN+rVV10": 0.45, "HSE06-D3(BJ)": 0.46, "optB88-vdW": 0.36, "rev-vdW-DF2": 0.36, "ωB97M-V": 0.56, "r²SCAN+rVV10 in VASP": 0.44}, "agreement": "The slab's 5 methods with dispersion agree on the sign, and span 0.20 eV, or 44% of r²SCAN+rVV10's value."}, {"quantity": "reaction energy with the by-product in the gas, from the surface before it", "eV": {"r²SCAN+rVV10": 1.44, "HSE06-D3(BJ)": 1.6, "optB88-vdW": 1.45, "rev-vdW-DF2": 1.2, "ωB97M-V": 1.7, "r²SCAN+rVV10 in VASP": 1.45}, "agreement": "The slab's 5 methods with dispersion agree on the sign, and span 0.50 eV, or 35% of r²SCAN+rVV10's value."}, {"quantity": "desorption energy of the by-product, which includes the surface's relaxation afterwards, with no barrier searched for", "eV": {"r²SCAN+rVV10": 1.0, "HSE06-D3(BJ)": 1.14, "optB88-vdW": 1.1, "rev-vdW-DF2": 0.83, "ωB97M-V": 1.15, "r²SCAN+rVV10 in VASP": 1.01}, "agreement": "The slab's 5 methods with dispersion agree on the sign, and span 0.32 eV, or 32% of r²SCAN+rVV10's value."}], "states": [{"state": "the path's start", "is": "a minimum", "energy_eV": 0.0, "lengths_Å": {"H100–N101": 2.76, "O87–H100": 0.97, "N101–La76": 2.6, "N101–La79": 2.67, "C103–La75": 3.1}}, {"state": "the saddle", "is": "a saddle", "energy_eV": 0.76, "lengths_Å": {"H100–N101": 1.23, "O87–H100": 1.29, "N101–La76": 2.94, "N101–La79": 3.04, "C103–La75": 3.23}, "angles_deg": {"O87–H100–N101": 168, "La76–N101–H100": 115, "La79–N101–H100": 51}, "imaginary_wavenumber_per_cm": 854, "bonded_neighbours_Å": {"La75": "O82 2.31, O69 2.39, O87 2.48, O88 2.49, O70 2.56, O65 2.79", "La76": "O85 2.29, O64 2.33, O82 2.43, O94 2.47, N140 2.68, N101 2.94, C141 3.20", "La79": "O83 2.31, O87 2.38, O64 2.44, O92 2.45, O70 2.48, O68 2.95, H100 2.46, H98 2.59, N101 3.04", "O87": "La79 2.38, La78 2.38, La75 2.48", "H100": "N101 1.23, La79 2.46", "N101": "H108 1.02, H100 1.23, C102 1.42, La76 2.94, La79 3.04", "C103": "H109 1.09, C104 1.40, C102 1.40"}, "bader_charges_e": {"La75": 2.1, "La76": 2.14, "La79": 2.1, "O87": -1.34, "H100": 0.51, "N101": -1.27, "C103": -0.08}, "gap_eV": {"r²SCAN+rVV10": 2.9, "HSE06-D3(BJ)": 3.65}, "dipole_e_Å": -0.04}, {"state": "the path's end", "is": "a minimum", "energy_eV": 0.45, "lengths_Å": {"H100–N101": 1.02, "O87–H100": 3.24, "N101–La76": 3.1, "N101–La79": 3.06, "C103–La75": 3.3}, "bonded_neighbours_Å": {"La75": "O82 2.31, O87 2.33, O69 2.39, O88 2.48, O70 2.64, O65 2.95", "La76": "O85 2.23, O64 2.30, O82 2.39, O94 2.46, N140 2.74, N101 3.10", "La79": "O87 2.28, O83 2.33, O92 2.46, O70 2.49, O64 2.50, H98 2.62, N101 3.06", "O87": "La79 2.28, La75 2.33, La78 2.34", "H100": "N101 1.02", "N101": "H100 1.02, H108 1.03, C102 1.42, La79 3.06, La76 3.10", "C103": "H109 1.09, C104 1.39, C102 1.40"}, "bader_charges_e": {"La75": 2.09, "La76": 2.12, "La79": 2.09, "O87": -1.34, "H100": 0.38, "N101": -1.18, "C103": -0.08}, "gap_eV": {"r²SCAN+rVV10": 2.73, "HSE06-D3(BJ)": 3.48}, "dipole_e_Å": 0.02}, {"state": "the surface after the step", "is": "a minimum", "bonded_neighbours_Å": {"La75": "O82 2.29, O87 2.33, O69 2.39, O88 2.44, O70 2.52, O65 2.88", "La76": "O85 2.23, O64 2.31, O82 2.36, O94 2.47, H152 2.62, N140 2.63", "La79": "O87 2.32, O83 2.33, O92 2.46, O64 2.47, O70 2.54, H98 2.63", "O87": "La79 2.32, La75 2.33, La78 2.35"}, "bader_charges_e": {"La75": 2.08, "La76": 2.1, "La79": 2.09, "O87": -1.35}, "gap_eV": {"r²SCAN+rVV10": 3.04, "HSE06-D3(BJ)": 3.78}, "band_edges_from_the_vacuum_eV": {"r²SCAN+rVV10": {"highest_filled": -4.84, "lowest_empty": -1.8}, "HSE06-D3(BJ)": {"highest_filled": -5.21, "lowest_empty": -1.43}}, "dipole_e_Å": -0.11, "other_bonds_since_the_reactants": "La76–H152 formed, and La80–N140 parted"}, {"state": "the leaving gas", "is": "a molecule of C₆H₇N", "lengths_Å": {"H100–N101": 1.01}, "bonded_neighbours_Å": {"H100": "N101 1.01", "N101": "H108 1.01, H100 1.01, C102 1.39", "C103": "H109 1.08, C104 1.39, C102 1.40"}, "bader_charges_e": {"H100": 0.39, "N101": -1.15, "C103": -0.02}, "homo_lumo_gap_eV": {"r²SCAN+rVV10": 4.29, "HSE06-D3(BJ)": 5.05}}], "vibrations_at_its_top": {"method": "r²SCAN+rVV10, harmonic, with imaginary wavenumbers written as negative", "moving_atoms": "C6H8NO", "zero_point_energy_less_the_reactants_eV": -0.1, "wavenumbers_per_cm": [3400, 3187, 3164, 3150, 3141, 3107, 3101, 1710, 1624, 1606, 1514, 1480, 1407, 1366, 1348, 1247, 1192, 1191, 1179, 1087, 1074, 1049, 1016, 1004, 981, 915, 855, 849, 825, 775, 722, 695, 632, 628, 544, 513, 436, 421, 371, 290, 279, 181, 122, 103, 70, 54, 46, -855]}, "positions_Å": {"the saddle": "O64 1.68 5.85 15.16; O65 0.15 -0.37 14.19; O69 3.63 0.17 14.32; O70 2.30 3.22 14.16; La75 1.94 1.19 15.67; La76 0.06 4.61 16.30; La78 5.68 0.94 15.82; La79 3.73 4.62 15.62; O82 -0.06 2.33 15.48; O85 -1.52 5.80 15.15; O87 3.93 2.42 16.49; O88 1.69 -1.05 16.73; O94 -1.92 3.54 17.30; H100 3.13 2.97 17.34; N101 2.18 3.44 17.96; C102 2.03 2.37 18.89; C103 1.00 1.45 18.74; C104 0.94 0.30 19.54; C105 1.92 0.06 20.49; C106 2.95 1.00 20.67; C107 3.00 2.13 19.87; H108 2.51 4.26 18.48; H109 0.20 1.66 18.02; H110 0.14 -0.41 19.41; H111 1.88 -0.84 21.10; H112 3.71 0.83 21.41; H113 3.81 2.85 19.99; N140 -0.01 6.89 17.72; C141 0.49 6.40 18.92", "the surface after the step": "O64 1.78 5.86 15.16; O65 0.12 -0.36 14.11; O69 3.65 0.09 14.33; O70 2.29 3.25 14.22; La75 1.99 1.20 15.65; La76 -0.01 4.55 15.83; La78 5.67 0.93 15.95; La79 3.73 4.52 15.88; O82 -0.06 2.22 15.49; O83 5.87 5.20 15.29; O85 -1.58 5.93 15.06; O87 3.85 2.29 16.53; O88 1.70 -0.99 16.71; O92 3.95 6.65 17.09; O94 -1.83 3.65 17.23; H98 5.91 3.66 14.69; N140 0.28 6.24 17.82; H152 1.28 3.72 17.95"}, "notes_on_the_results": {"doubts": ["By the surface after the step, La80–N140 parted too. The energies include that."]}}], "rates": {"about": "Rates are by transition-state theory, from each named method's energies on r²SCAN+rVV10's structures, with a value for each temperature. The spread is the range of the methods' logarithms. rev-vdW-DF2 and optB88-vdW are close kin, so their agreement shows little. Gases are ideal, with their translation, rigid rotation, symmetry number and spin. Calculated vibrations are r²SCAN+rVV10's harmonic ones, of the whole molecule and of the surface's light atoms that it engages. A small imaginary one counts as real, and any under 50 cm⁻¹ is raised to that. Every site is taken to cover 0.2 nm², to match the calculated one, to ignore its neighbours and to trap each molecule that strikes it while it's empty. Desorption follows from that by detailed balance. “At once” marks a constant over kT/h, about 10¹³ s⁻¹, where this theory fails and no spread is given. A reaction's rate is how fast an unreacted site is converted for good, if that were its only reaction. A layer's group that leaves as a molecule counts as lost only once it's in the gas. Tunnelling, other conformers and a weakly bound molecule's free gliding are left out, so the spread isn't the whole error. These are single steps on an ideal face, and not rates of growth.", "celsius": [150, 250, 350, 450], "reactions": [{"equation": "C₆H₆N* + H* → aniline", "vibrations": "calculated", "over_its_transition_state": {"log10_prefactor_per_second_at_250_C": 13.3, "arrhenius_activation_energy_eV_at_250_C": {"r²SCAN+rVV10": 0.67, "rev-vdW-DF2": 0.6, "optB88-vdW": 0.62, "HSE06-D3(BJ)": 0.78, "ωB97M-V": 0.82}, "log10_rate_constant_per_second": {"r²SCAN+rVV10": [5.3, 6.8, 7.9, 8.6], "rev-vdW-DF2": [6.1, 7.5, 8.5, 9.1], "optB88-vdW": [5.9, 7.3, 8.3, 9.0], "HSE06-D3(BJ)": [4.0, 5.8, 7.0, 7.9], "ωB97M-V": [3.6, 5.4, 6.7, 7.6], "spread": [2.5, 2.1, 1.8, 1.5]}}, "log10_reverse_rate_constant_per_second": {"r²SCAN+rVV10": [11.0, 11.4, 11.7, 11.9], "rev-vdW-DF2": [10.9, 11.3, 11.6, 11.9], "optB88-vdW": [10.6, 11.1, 11.4, 11.7], "HSE06-D3(BJ)": [10.0, 10.6, 11.0, 11.3], "ωB97M-V": [10.6, 11.1, 11.4, 11.7], "spread": [1.0, 0.8, 0.7, 0.6]}, "desorption_of_its_by_product": {"log10_prefactor_per_second_at_250_C": 18.0, "arrhenius_activation_energy_eV_at_250_C": {"r²SCAN+rVV10": 0.87, "rev-vdW-DF2": 0.71, "optB88-vdW": 0.97, "HSE06-D3(BJ)": 1.01, "ωB97M-V": 1.02}, "log10_rate_constant_per_second": {"r²SCAN+rVV10": [7.5, 9.5, 10.9, 11.8], "rev-vdW-DF2": [9.5, 11.1, 12.2, 13.0], "optB88-vdW": [6.4, 8.6, 10.1, 11.2], "HSE06-D3(BJ)": [5.9, 8.2, 9.8, 10.9], "ωB97M-V": [5.8, 8.1, 9.7, 10.8], "spread": [3.7, 3.0, 2.5, 2.2]}}, "log10_rate_per_site_per_second": {"r²SCAN+rVV10": [1.8, 5.0, 7.0, 8.3], "rev-vdW-DF2": [4.7, 7.1, 8.4, 9.1], "optB88-vdW": [1.7, 4.9, 7.0, 8.4], "HSE06-D3(BJ)": [0.0, 3.5, 5.8, 7.3], "ωB97M-V": [-1.3, 2.5, 5.0, 6.7], "spread": [6.0, 4.6, 3.4, 2.4]}}]}, "notes_on_the_results": {"doubts": ["The layer is crowded, in that its weakest molecule gains 0.5 eV less than a lone one in r²SCAN+rVV10. Any one molecule's loss can relieve that, so a fast loss may only thin the layer."]}, "run_times": ["r²SCAN+rVV10 relaxation in our DFT code, with the learned potential PET-MAD choosing the steps, 3 runs (138 to 152 atoms): 88 to 369 s each on 16 vCPUs (AMD EPYC, Intel Xeon).", "r²SCAN+rVV10 single point in our DFT code, with a search for lower electronic states, 7 runs (138 to 152 atoms): 317 to 796 s each on 16 vCPUs (Intel Xeon).", "search for the step's paths with the learned potential PET-MAD and D3(BJ) (152 atoms): 1,404 s on 32 vCPUs (Intel Xeon).", "r²SCAN+rVV10 search for saddles and their ends in our DFT code, with the learned potential PET-MAD choosing the steps (152 atoms): 1,051 s on 16 vCPUs (Intel Xeon).", "r²SCAN+rVV10 relaxation of a molecule in our DFT code, with the learned potential PET-MAD choosing the steps (14 atoms): 33 s on 8 vCPUs (AMD EPYC).", "r²SCAN+rVV10 single point of a molecule in our DFT code, with a search for lower electronic states (14 atoms): 53 s on 8 vCPUs (AMD EPYC).", "rev-vdW-DF2 single point of a molecule in our DFT code, with a search for lower electronic states (14 atoms): 72 s on 8 vCPUs (Intel Xeon).", "optB88-vdW single point of a molecule in our DFT code, with a search for lower electronic states (14 atoms): 66 s on 8 vCPUs (Intel Xeon).", "HSE06-D3(BJ) single point of a molecule in our DFT code, with a search for lower electronic states (14 atoms): 93 s on 8 vCPUs (Intel Xeon).", "ωB97M-V single point of a molecule in our DFT code, with a search for lower electronic states (14 atoms): 224 s on 8 vCPUs (Intel Xeon).", "rev-vdW-DF2 single point in our DFT code, with a search for lower electronic states (152 atoms): 186 s on 16 vCPUs (Intel Xeon).", "optB88-vdW single point in our DFT code, with a search for lower electronic states (152 atoms): 164 s on 16 vCPUs (Intel Xeon).", "HSE06-D3(BJ) single point in our DFT code, with a search for lower electronic states (152 atoms): 1,200 s on 16 vCPUs (Intel Xeon).", "ωB97M-V single point in our DFT code, with a search for lower electronic states (152 atoms): 9,385 s on 16 vCPUs (Intel Xeon).", "rev-vdW-DF2 single points on 3 structures in our DFT code, with a search for lower electronic states (152 atoms): 495 s on 16 vCPUs (Intel Xeon).", "optB88-vdW single points on 3 structures in our DFT code, with a search for lower electronic states (152 atoms): 487 s on 16 vCPUs (Intel Xeon).", "HSE06-D3(BJ) single points on 3 structures in our DFT code, with a search for lower electronic states (152 atoms): 1,720 s on 16 vCPUs (Intel Xeon).", "ωB97M-V single points on 3 structures in our DFT code, with a search for lower electronic states (152 atoms): 12,151 s on 16 vCPUs (Intel Xeon).", "r²SCAN+rVV10 force constants by finite differences in our DFT code, 11 runs (138 to 152 atoms): 1,443 to 3,019 s each on 16 vCPUs (Intel Xeon).", "r²SCAN+rVV10 force constants by finite differences in our DFT code (14 atoms): 1,122 s on 8 vCPUs (Intel Xeon)."]}